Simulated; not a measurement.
{"formula": "Sr4MnFe3O12", "space_group": "Im-3m", "property": "magnetocrystalline anisotropy and orbital moments", "method": {"name": "r²SCAN with spin–orbit coupling, by second variation with a local stand-in for r²SCAN's exchange–correlation kernel in the spins' response", "program": "dft", "known_error": "On 20 ferromagnetic metals in our tests, given their measured structures and orders, it had the measured easy direction for 15 and the anisotropy constant within a factor of two for 10, but another order can reverse its sign."}, "notes": ["These values belong to the calculated collinear order, which may well not be the real one, and another order would have others.", "The finest k-mesh has 216 points, with 130 empty bands and a smearing of 0.1 eV.", "By its cubic symmetry the crystal has no anisotropy of second order.", "An element's sites are numbered as they come in the structure.", "The remaining notes are on the crystal's structure and ground state.", "r²SCAN+U can choose the wrong magnetic order, or give one to a crystal that really has none."], "caution": "The crystal's structure or ground state is in some doubt; see the notes after the results.", "structure": {"cell": {"a": 7.687}, "sites": [["Sr", "8c", 0.25, 0.25, 0.25], ["Mn", "2a", 0, 0, 0], ["Fe", "6b", 0, 0.5, 0.5], ["O", "12d", 0.25, 0, 0.5], ["O", "12e", 0.2494, 0, 0]], "relaxed_in": "r²SCAN+U (U = 1.7 eV on Mn and 2.5 eV on Fe)", "starting_structure": "a calculated one from the Alexandria database"}, "values": {"anisotropy_constant_MJ_per_m3": null}, "ground_state": {"method": "r²SCAN+U", "program": "dft", "energy_above_hull_meV_per_atom": 13, "magnetic_order": "ferromagnetic"}, "notes_on_the_results": {"notes": ["None of the figures below is given as a value, since it is an oxide or a halide that comes out as a metal, which is often false and then spoils the anisotropy.", "Spin–orbit coupling is added to the collinear state by second variation. In r²SCAN the spin moments within atomic spheres are Mn 2.77, Fe 3.20, O1 0.12, O2 0.09 μB. This calculation leaves out the U, so its moments and gap differ from the ground state's. The net spin moment gives μ₀M = 0.77 T.", "Orbital moments within atomic spheres, in second variation, with the spins along a, and positive where parallel to the atom's spin: Mn −0.016; Fe 0.007; O1 0.002 μB.", "The remaining notes are on the crystal's structure and ground state.", "The crystal comes out as a metal with its U, which suits insulators: a U favours moments, and an order of charges or orbitals that would open a gap can be missed."]}, "run_times": {"this_property": ["r²SCAN single point with force-theorem magnetic anisotropy (20 atoms, 6×6×6 k-mesh, spin-polarised): 42 s on 16 vCPUs (AMD EPYC)."]}}